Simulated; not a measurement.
{"formula": "Sr2NiZrO6", "space_group": "Fm-3m", "property": "phonon spectrum", "method": {"name": "harmonic phonons by finite displacements in r²SCAN+U", "program": "Our DFT code for the forces and phonopy 4.13 for the interpolation, with our own scripts for the force constants and sums", "known_error": "In our tests of r²SCAN, 11 of 136 crystals with a measured structure had an imaginary mode, and in 7 crystals whose lowest mode was at 20i to 73i cm⁻¹, VASP's lay within 9 cm⁻¹ of it."}, "notes": ["The force constants are from frozen waves at 6 distinct wavevectors, on a superlattice that is at least 15 Å across.", "The LO–TO splitting is from Born charges and ε∞ found by perturbation theory in our DFT code with r²SCAN+U.", "The zone's boundary is listed only where a wave doubles the cell.", "The dispersion's lines are in the reciprocal axes of the conventional cell, and run from Γ up to the wave that doubles the primitive cell. A point with * is interpolated, which is least sure for the lowest branches, and can make a real mode imaginary. At ζ = 0 the longitudinal modes have their shift for that direction.", "A negative frequency is an imaginary one.", "The remaining notes are on the crystal's structure and ground state.", "In a compound of low-spin Fe, Co or Ni without moments, the gap in r²SCAN+U can be too wide as well as too narrow."], "caution": "Some of these results are doubtful; see the notes after them.", "values": {"has_imaginary_modes": true, "most_imaginary_frequency_cm-1": -51, "most_imaginary_at": "Γ", "highest_frequency_cm-1": 810, "optical_frequencies_at_gamma_cm-1": [-51, -51, -51, 135, 135, 135, 142, 142, 142, 276, 276, 276, 291, 291, 291, 405, 405, 405, 435, 435, 435, 581, 581, 581, 652, 652, 806], "frequencies_at_zone_boundary_cm-1": {"X": [53, 101, 101, 106, 109, 109, 171, 171, 180, 217, 260, 260, 263, 263, 264, 310, 318, 318, 329, 329, 436, 440, 440, 466, 575, 576, 576, 655, 744, 779], "L": [98, 98, 110, 121, 121, 135, 161, 165, 165, 182, 182, 247, 250, 260, 260, 282, 340, 340, 369, 369, 429, 429, 433, 465, 630, 630, 644, 644, 760, 805]}, "dispersion_cm-1": {"(ζ, 0, 0)": {"ζ = 0": [-51, -51, -51, 0, 0, 0, 135, 135, 135, 142, 142, 165, 276, 276, 291, 291, 291, 349, 405, 405, 405, 435, 435, 444, 581, 581, 652, 652, 751, 806], "ζ = 1/2": [10, 73, 73, 122, 125, 125, 139, 150, 150, 155, 155, 205, 281, 281, 297, 297, 301, 301, 378, 378, 421, 440, 440, 460, 578, 578, 640, 654, 750, 798], "ζ = 1": [53, 101, 101, 106, 109, 109, 171, 171, 180, 217, 260, 260, 263, 263, 264, 310, 318, 318, 329, 329, 436, 440, 440, 466, 575, 576, 576, 655, 744, 779]}, "(ζ, ζ, 0)": {"ζ = 0": [-51, -51, -51, 0, 0, 0, 135, 135, 135, 142, 142, 165, 276, 276, 291, 291, 291, 349, 405, 405, 405, 435, 435, 444, 581, 581, 652, 652, 751, 806], "ζ = 1/2": [91, 96, 113, 120, 123, 143, 154, 159, 165, 170, 185, 221, 243, 280, 281, 298, 302, 339, 381, 387, 394, 428, 455, 461, 577, 630, 645, 648, 758, 796], "ζ = 1": [53, 101, 101, 106, 109, 109, 171, 171, 180, 217, 260, 260, 263, 263, 264, 310, 318, 318, 329, 329, 436, 440, 440, 466, 575, 576, 576, 655, 744, 779]}, "(ζ, ζ, ζ)": {"ζ = 0": [-51, -51, -51, 0, 0, 0, 135, 135, 135, 142, 142, 165, 276, 276, 291, 291, 291, 349, 405, 405, 405, 435, 435, 444, 581, 581, 652, 652, 751, 806], "ζ = 1/4*": [73, 73, 96, 105, 105, 115, 125, 131, 131, 160, 160, 180, 272, 272, 276, 310, 310, 331, 392, 392, 417, 432, 432, 456, 597, 597, 654, 654, 740, 810], "ζ = 1/2": [98, 98, 110, 121, 121, 135, 161, 165, 165, 182, 182, 247, 250, 260, 260, 282, 340, 340, 369, 369, 429, 429, 433, 465, 630, 630, 644, 644, 760, 805]}}, "density_of_states": {"bin_width_cm-1": 50, "percent_of_modes": [0, 6, 16, 12, 7, 10, 9, 6, 8, 5, 0, 5, 5, 3, 1, 5, 1], "percent_imaginary": 0.1}, "mean_frequency_cm-1": null, "zero_point_energy_meV_per_atom": null, "vibrational_entropy_J_per_K_mol_atoms": null, "isochoric_heat_capacity_J_per_K_mol_atoms": null}, "structure": {"cell": {"a": 7.844}, "sites": [["Sr", "8c", 0.25, 0.25, 0.25], ["Ni", "4a", 0, 0, 0], ["Zr", "4b", 0.5, 0.5, 0.5], ["O", "24e", 0.2379, 0, 0]], "relaxed_in": "r²SCAN+U (U = 2.4 eV on Ni)", "starting_structure": "a calculated one from the Alexandria database"}, "ground_state": {"method": "r²SCAN+U", "program": "our DFT code", "energy_above_hull_meV_per_atom": 53, "magnetic_order": "none"}, "notes_on_the_results": {"notes": ["There are imaginary modes at 1 of the 6 wavevectors that were calculated. The lowest calculated mode is 51i cm⁻¹ at Γ. It has 100% of its kinetic energy on O. O moves furthest. So the crystal would distort at 0 K, unless zero-point motion prevents it. Heat can make such a structure stable, which harmonic phonons can't show.", "The optical frequencies at Γ are without the shift of the longitudinal modes, which takes none above the highest.", "The sums over the modes don't count as values, since they need every mode to be real. With every imaginary mode, which is 0.1% of all, taken as a real one of the same size, the sums over the zone give a mean frequency of 333 cm⁻¹, a zero-point energy of 61.8 meV per atom, and at 298 K an entropy of 21.4 and a heat capacity of 19.6 J/(K·mol of atoms). The lowest gap in the spectrum runs from 468 to 575 cm⁻¹."]}, "run_times": {"this_property": ["Our DFT code, r²SCAN+U single point, 5 runs (10 atoms, 256 k-points): 11 to 50 s each on 4 vCPUs (Intel Xeon), summing to 3.4 min.", "Our DFT code, r²SCAN+U single point, 20 runs: from 8 s (20 atoms, 128 k-points) to 64 s (40 atoms, 64 k-points) on 16 vCPUs, summing to 12 min.", "Our DFT code, r²SCAN+U DFPT permittivity and Born charges with their ground state (10 atoms, 6×6×6 k-mesh, further k-points of its own for the field's response): 31 s on 16 vCPUs (Intel Xeon).", "phonopy, phonon spectrum and thermal properties from given force constants (10 atoms): 2 s on 4 vCPUs (Intel Xeon).", "phonopy, phonon density of states from given force constants (10 atoms): 2 s on 4 vCPUs (Intel Xeon).", "phonopy, phonon dispersion from given force constants (10 atoms): 1 s on 4 vCPUs (Intel Xeon).", "Together these used 3.6 vCPU-hours."]}}